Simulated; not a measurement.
{"formula": "ZrCl2", "space_group": "R3m", "property": "Seebeck coefficient against doping and temperature", "of": {"carriers": "electrons"}, "method": {"name": "Boltzmann equation at a constant relaxation time, on r²SCAN's bands with spin–orbit coupling and without rVV10", "program": "The DFT code and BoltzTraP2 26.3.1", "known_error": "In our tests on 18 doped crystals with gaps under 1 eV in r²SCAN, it missed 76 measured coefficients by 24 μV/K in the median, and nine in ten by under 100."}, "notes": ["BoltzTraP2 interpolated the bands from 438 k-points that symmetry leaves distinct, and misses further points near the edges by about 1 meV.", "Each mass is that of one parabolic band with as many electrons and the same conductivity or Seebeck coefficient. Those are of the electrons alone, and count the undoped crystal's own among them.", "The values without an axis are for grains of all orientations side by side.", "While one sign of carrier conducts, the coefficient depends on how the relaxation time changes with energy, and not on its length. The second set of values has scattering in proportion to the density of states, which in doped crystals missed measurements by more, nearly always falling short, and sometimes had the wrong sign.", "Doping only moves the Fermi level in the static crystal's bands, which is crude at 10²¹ per cm³. Phonon drag and polarons are left out, and whether the crystal can be so doped or so heated isn't calculated."], "caution": "Some of these results are doubtful; see the notes after them.", "values": {"net_doping_per_cm3": [1e+18, 1e+19, 1e+20, 1e+21], "seebeck_coefficient_microvolt_per_K": {"300 K": [-618, -421, -232, -81], "600 K": [-712, -515, -319, -138], "900 K": [-240, -550, -369, -181]}, "seebeck_coefficient_with_scattering_by_density_of_states_microvolt_per_K": {"300 K": [-534, -338, -160, -51], "600 K": [-646, -450, -257, -95], "900 K": [22, -481, -315, -138]}, "seebeck_coefficient_by_axis_microvolt_per_K": {"a": {"300 K": [-616, -418, -230, -80], "600 K": [-711, -514, -319, -140], "900 K": [-117, -548, -374, -188]}, "c": {"300 K": [-623, -426, -237, -84], "600 K": [-714, -516, -320, -134], "900 K": [-709, -556, -359, -165]}}, "conductivity_over_relaxation_time_1e18_per_ohm_m_s": {"300 K": [0.032, 0.32, 3.1, 26], "600 K": [0.027, 0.27, 2.6, 23], "900 K": [0.052, 0.24, 2.3, 21]}, "conductivity_over_relaxation_time_by_axis_1e18_per_ohm_m_s": {"a": {"300 K": [0.034, 0.34, 3.3, 26], "600 K": [0.028, 0.28, 2.7, 24], "900 K": [0.061, 0.25, 2.4, 22]}, "c": {"300 K": [0.029, 0.29, 2.9, 25], "600 K": [0.025, 0.25, 2.5, 22], "900 K": [0.032, 0.22, 2.1, 19]}}, "undoped_seebeck_coefficient_microvolt_per_K": {"600 K": 141, "900 K": 111}, "undoped_seebeck_coefficient_with_scattering_by_density_of_states_microvolt_per_K": {"600 K": 400, "900 K": 327}, "undoped_seebeck_coefficient_by_axis_microvolt_per_K": {"a": {"600 K": 321, "900 K": 234}, "c": {"600 K": -1038, "900 K": -734}}, "undoped_conductivity_over_relaxation_time_1e18_per_ohm_m_s": {"600 K": 0.0012, "900 K": 0.05}, "undoped_conductivity_over_relaxation_time_by_axis_1e18_per_ohm_m_s": {"a": {"600 K": 0.0015, "900 K": 0.065}, "c": {"600 K": 0.00047, "900 K": 0.019}}, "undoped_carriers_of_each_sign_per_cm3": {"600 K": 1.8e+16, "900 K": 8.6e+17}, "fermi_level_above_the_conduction_band_bottom_eV": {"300 K": [-0.11, -0.05, 0.01, 0.12], "600 K": [-0.3, -0.18, -0.06, 0.1], "900 K": [-0.47, -0.32, -0.14, 0.06]}, "conductivity_mass_in_electron_masses": {"300 K": [0.88, 0.88, 0.9, 1.1], "600 K": [1.0, 1.1, 1.1, 1.2], "900 K": [1.2, 1.2, 1.2, 1.3]}, "seebeck_mass_in_electron_masses": {"300 K": [2.6, 2.6, 2.7, 2.8], "600 K": [2.7, 2.7, 2.7, 2.7], "900 K": [2.7, 2.7, 2.7, 2.7]}, "highest_power_factor_over_relaxation_time_1e10_W_per_m_K2_s": {"300 K": 21, "600 K": 46, "900 K": 69}, "doping_at_that_power_factor_per_cm3": {"300 K": 4e+20, "600 K": 7e+20, "900 K": 1e+21}, "seebeck_coefficient_at_that_power_factor_microvolt_per_K": {"300 K": -139, "600 K": -163, "900 K": -181}, "gap_of_these_bands_eV": 0.99}, "structure": {"cell": {"a": 3.389, "c": 19.378}, "sites": [["Zr", "3a", 0, 0, 0], ["Cl", "3a", 0, 0, 0.245], ["Cl", "3a", 0, 0, 0.4217]], "relaxed_in": "r²SCAN+rVV10", "starting_structure": "a measured one from the Crystallography Open Database"}, "ground_state": {"method": "r²SCAN+rVV10", "program": "dft", "energy_above_hull_meV_per_atom": 0, "magnetic_order": "none"}, "notes_on_the_results": {"notes": ["The undoped crystal's own electrons and holes change the coefficient by 10 μV/K or more up to 10¹⁹ per cm³ at 900 K, and the second set's often at heavier doping and lower temperature too. Those values hang on the gap, and on giving electrons and holes the same relaxation time. r²SCAN usually makes a gap too narrow. HSE06 gives these bands a gap of 1.36 eV.", "The bands have a gap of 0.99 eV, against a gap of 1.03 eV without spin–orbit coupling.", "Within 0.3 eV of their bottom, the conduction bands have minima at a point near k = (0.12, 0.12, 0) (6 valleys, in one spin–orbit branch) and at a point near k = (0.12, 0.12, 0) (6 valleys, in one spin–orbit branch, 0.02 eV higher). Here k is in the reciprocal axes of the conventional cell. Valleys with a barrier of under 15 meV between them count as one. Where the coupling parts the spins, a valley that is named for a point may lie beside it.", "The undoped values hang on the gap, and the coefficient above all on the assumption that electrons and holes have the same relaxation time. At 600 K they hold only for a perfect crystal, since a real one's defects can outnumber so few carriers. At 300 K the gap is too wide for the sums to give them.", "The highest power factor is sought among the dopings of 10¹⁷ to 10²¹ per cm³ that give the coefficient the carriers' own sign, and leave the Fermi level within 0.5 eV of the gap. At 900 K it is still rising at one of those limits.", "The remaining notes are on the crystal's structure and ground state.", "Learned potentials relaxed some other structures of this formula and put them higher, and DFT didn't calculate them, so one may still be lower.", "At its size, the gap in r²SCAN+rVV10 is typically 20 to 40% too narrow, by our tests, and can be under half the real one."]}, "run_times": {"this_property": ["r²SCAN single point, 2 runs (3 atoms): 4 s (196 k-points) and 6 s (722 k-points) on 4 vCPUs (AMD EPYC).", "r²SCAN single point with band energies, 3 runs (3 atoms, 196 k-points): from 5 s (bands at 40 k-points) to 6 s (bands at 100 k-points) on 4 vCPUs (AMD EPYC), summing to 16 s.", "r²SCAN+SOC single point with band energies (3 atoms, 196 k-points, bands at 80 k-points): 13 s on 4 vCPUs (Intel Xeon).", "r²SCAN+SOC single point with band energies, 2 runs (3 atoms, 196 k-points): 8 s (bands at 204 k-points) and 8 s (bands at 194 k-points) on 16 vCPUs (AMD EPYC).", "BoltzTraP2, band interpolation and Boltzmann transport (3 atoms, 6 bands, 438 irreducible k-points): 7 s on 4 vCPUs (AMD EPYC).", "BoltzTraP2, band interpolation and search for valleys (3 atoms, 6 bands, 438 irreducible k-points): 7 s on 4 vCPUs (AMD EPYC).", "Together these used 7.8 vCPU-minutes."]}}